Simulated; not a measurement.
{"formula": "LaPt3Au2", "space_group": "P6/mmm", "property": "Mössbauer parameters", "of": {"nucleus": "197Au"}, "method": {"name": "r²SCAN", "program": "dft", "known_error": "Those of linear gold(I) were 11 to 38% too small, and those of square-planar gold(III) up to 1.9 mm/s off, most of all where the measured one is near zero."}, "notes": ["Spin–orbit coupling is left out, which can move the gradients at and beside Pt and Au. In our tests it moved some heavy elements' by next to nothing, and Bi's in Bi₂Se₃ by over half.", "The line was fitted to shifts from −1.47 to +2.45 mm/s, so one outside that range may be further off."], "values": {"sites": {"Au": {"isomer_shift_mm_per_s": null, "quadrupole_splitting_mm_per_s": -3.4, "Vzz_1e21_V_per_m2": -32.0, "asymmetry": 0, "Vzz_axis": "along c"}}}, "structure": {"cell": {"a": 5.5, "c": 4.478}, "sites": [["La", "1a", 0, 0, 0], ["Pt", "3g", 0.5, 0, 0.5], ["Au", "2c", "1/3", "2/3", 0]], "relaxed_in": "r²SCAN", "starting_structure": "a calculated one from the Alexandria database"}, "ground_state": {"method": "r²SCAN", "program": "dft", "energy_above_hull_meV_per_atom": 47, "magnetic_order": "none"}, "notes_on_the_results": {"notes": ["The parameters are for atoms at rest. Velocities are for the γ ray of 77.3 keV. The splitting has the sign of eQVzz, for the ground level's tabulated quadrupole moment Q of +547 mb (Stone, IAEA, INDC(NDS)-0833, 2021).", "At Au the isomer shift comes out as +2.99 mm/s.", "By Löwdin's projections in the DFT code, Au's d orbitals hold 9.61 electrons, and dxy + dx²−y² − (dxz + dyz)/2 − dz² is +0.05, with z along the axis of Vzz. These counts move charge from anions to cations, so they compare only between sites with like neighbours, and to about 0.03 electron. A positive imbalance makes Vzz more positive, but uneven p orbitals, which aren't counted, often outweigh it.", "The isomer shift is against a source in Pt, from the density at the nucleus by a straight line that is fitted to the measured shifts of 12 sites. It misses those by nearly a fifth of their range, so the shift isn't given as a value."]}, "run_times": {"this_property": ["r²SCAN single point with electric field gradients (6 atoms, 4,050 k-points): 91 s on 4 vCPUs (Intel Xeon).", "r²SCAN single point with electric field gradients on a coarser k-mesh as a check (6 atoms, 2,016 k-points): 49 s on 4 vCPUs (Intel Xeon).", "r²SCAN single point (6 atoms, 891 k-points): 16 s on 4 vCPUs (AMD EPYC).", "Together these used 10 vCPU-minutes."]}}